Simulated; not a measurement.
{"formula": "TaWO5", "space_group": "C2/c", "property": "relaxed structure and formation energy", "method": {"name": "r²SCAN+U (U = 3 eV on W)", "program": "dft", "known_error": "On oxides and halides with a U in our tests, it missed measured formation enthalpies by 0.03 eV per atom and volumes by 1% on average."}, "notes": ["A learned potential took the relaxation's first steps, and DFT finished it. No distortion of lower symmetry was looked for, except any that an order of spins or orbitals brings, so the crystal may be unstable against one.", "The values with spin–orbit coupling rest on a further run, with no atom moved and the spins started along c. All the others leave it out.", "The hull is built from a list of measured and predicted phases of these elements, in the same method. Most of those were relaxed by a learned potential and then loosely by DFT, which in a few left the potential's cell as it was.", "The energies of the metals with a U, and of O₂, F₂ and Cl₂, each have a shift that is fitted to measured formation enthalpies.", "A label such as O1 counts that element's sites, in the structure's order.", "The formation energy is relative to bcc Ta, W's fitted energy and O₂'s fitted energy.", "Our list of phases has no other structure of this formula, so none was compared.", "Its gap is called direct or indirect in the zone of the magnetic cell, which is twice as large as the crystal's primitive cell and folds its bands.", "The formation energy isn't corrected for spin–orbit coupling.", "The gap in r²SCAN+U may be too narrow, but a U on Mo or W can also open a gap in a crystal that is really a metal.", "The magnetic orders were compared without spin–orbit coupling, which is strong on W, and can change which is lowest.", "r²SCAN+U can choose the wrong magnetic order, or give one to a crystal that really has none.", "A U can give moments to a compound with one d electron that really has none, as it does the metal SrVO₃, and VO₂, whose ions really pair."], "caution": "Some of these results are doubtful; see the notes after them.", "values": {"formation_energy_eV_per_atom": -2.634, "energy_above_hull_meV_per_atom": 29, "band_gap_eV": 1.71, "gap_is_direct": false, "least_direct_gap_eV": 1.88, "density_g_per_cm3": 8.67, "volume_Å3_per_atom": 12.16, "magnetic_order": "antiferromagnetic", "kind_of_order_is_decided_in_this_method": true, "net_moment_μB_per_formula_unit": 0.0, "band_gap_with_spin_orbit_eV": 1.7, "dimensions_of_bonding": 3, "is_polar": false, "nearest_neighbours_Å": {"W–O": 1.87, "Ta–O": 1.94}, "neighbours": {"Ta": "7 O (5 at 1.94 to 2.05 and 2 at 2.37 Å) [distorted TaO₇ pentagonal bipyramid]", "W": "6 O (2 at 1.87, 2 at 1.99 and 2 at 2.02 Å) [WO₆ octahedron, angles 74 to 106°]", "O1": "2 W at 1.99 Å and 1 Ta at 2.05 Å", "O2": "2 Ta at 1.94 and 2.37 Å and 1 W at 2.02 Å", "O3": "1 W at 1.87 Å and 1 Ta at 1.96 Å (W–O–Ta 173°)"}, "shortest_distances_of_other_pairs_Å": {"Ta–W": 3.45, "W–W": 3.56, "Ta–Ta": 3.58}, "lowest_mixture_of_other_formulas": [{"formula": "Ta12WO33", "space_group": "C2", "share_of_atoms": 0.548, "formation_energy_eV_per_atom": -3.116, "structure_is_by_analogy": true}, {"formula": "W17O47", "space_group": "P2/m", "share_of_atoms": 0.293, "formation_energy_eV_per_atom": -2.182, "structure_is_from": "the Materials Project"}, {"formula": "WO2", "space_group": "P4_2/mnm", "share_of_atoms": 0.159, "formation_energy_eV_per_atom": -1.988, "structure_is_from": "the Materials Project"}], "energy_above_that_mixture_meV_per_atom": 29}, "structure": {"cell": {"a": 8.409, "b": 6.267, "c": 7.117, "beta": 114.77}, "sites": [["Ta", "4e", 0, 0.4714, 0.25], ["W", "4a", 0, 0, 0], ["O", "4e", 0, 0.1437, 0.25], ["O", "8f", 0.0148, 0.3158, 0.9545], ["O", "8f", 0.244, 0.0287, 0.6309]], "relaxed_in": "r²SCAN+U (U = 3 eV on W)", "before_relaxation": {"source": "a calculated one from the Alexandria database", "space_group": "C2/c", "cell": {"a": 8.556, "b": 6.311, "c": 7.309, "beta": 115.29}, "sites": [["Ta", "4e", 0, 0.4745, 0.25], ["W", "4a", 0, 0, 0], ["O", "4e", 0, 0.1416, 0.25], ["O", "8f", 0.0146, 0.3156, 0.9509], ["O", "8f", 0.2466, 0.0293, 0.6321]]}}, "notes_on_the_results": {"notes": ["Two compounds that might be among its lowest competing phases, W₈O₂₁ (from the Materials Project, space group Pbam, with 116 atoms in its primitive cell) and W₂₅O₇₃ (from the Materials Project, space group P2/c, with 196 atoms in its primitive cell), went uncalculated, so the energy above the hull may be too low.", "The relaxed crystal is itself among the listed phases, one from Alexandria.", "Occupations of the d shells' natural orbitals, out of 1 for each spin, with U = 3 eV on W: W, majority 0.96, 0.38, 0.34, 0.31, 0.30 and minority 0.37, 0.34, 0.27, 0.26, 0.13.", "The electrons with a U may settle in several states, and this is the lowest that a search found in this cell."]}, "run_times": {"relaxation_and_ground_state": ["The learned potential PET-MAD, first guess at the structure, which DFT may not use (14 atoms): 19 s on 4 vCPUs (AMD EPYC).", "r²SCAN+U single point, 11 runs: from 12 s (14 atoms, 60 k-points, spin-polarised, light settings) to 37 s (14 atoms, 60 k-points, spin-polarised) on 4 vCPUs (AMD EPYC), summing to 3.6 min.", "r²SCAN+U single point, 10 runs (spin-polarised): from 9 s (28 atoms, 30 k-points, light settings) to 38 s (28 atoms, 120 k-points) on 16 vCPUs, summing to 3.1 min.", "r²SCAN+U search for the lowest filling of the orbitals, 2 runs (spin-polarised, light settings): 15 s (28 atoms, 8 k-points) and 88 s (14 atoms, 16 k-points) on 4 vCPUs (AMD EPYC).", "r²SCAN+U relaxation, 3 runs (spin-polarised): from 54 s (14 atoms, 120 k-points, 9 steps) to 1.8 min (28 atoms, 30 k-points, 7 steps) on 16 vCPUs, summing to 4.0 min.", "r²SCAN+U single point with band energies, 4 runs (28 atoms, 120 k-points, spin-polarised): from 26 s (bands at 41 k-points) to 65 s (bands at 71 k-points) on 16 vCPUs, summing to 2.8 min.", "r²SCAN+U+SOC single point with band energies (28 atoms, 24 k-points, bands at 15 k-points): 2.7 min on 16 vCPUs (AMD EPYC).", "Together these used 3.7 vCPU-hours."]}}